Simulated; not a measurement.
{"formula": "SrPt6Ga4", "space_group": "P-6m2", "property": "plasma frequency and Fermi velocity", "method": {"name": "r²SCAN", "program": "The DFT code and BoltzTraP2 26.3.1", "known_error": "In our tests on 28 metals, its plasma frequencies missed the measured ones by 13% in the median and were mostly too high, most of all in the magnets Fe and FeSn, at 1.7 and 2.6 times the measured."}, "notes": ["BoltzTraP2 interpolated the bands from 108 irreducible k-points. The sums over the Fermi surface are at 300 K, without spin–orbit coupling. The plasma frequency is Drude's, unscreened. All electrons are taken to have one mean free path λ, which isn't calculated. Correlations that make electrons heavier are left out."], "values": {"plasma_frequency_eV": 3.75, "rms_fermi_velocity_1e5_m_per_s": 5.09, "resistivity_times_mean_free_path_1e-16_ohm_m2": 19.8, "lowest_plasma_frequency_eV": 3.23, "highest_plasma_frequency_eV": 3.98, "resistivity_times_mean_free_path_along_best_axis_1e-16_ohm_m2": 17.8, "resistivity_times_mean_free_path_along_worst_axis_1e-16_ohm_m2": 25.4}, "structure": {"cell": {"a": 7.321, "c": 3.965}, "sites": [["Sr", "1a", 0, 0, 0], ["Pt", "3j", 0.5331, 0.4669, 0], ["Pt", "3k", 0.2001, 0.7999, 0.5], ["Ga", "1c", "1/3", "2/3", 0], ["Ga", "3k", 0.8015, 0.1985, 0.5]], "relaxed_in": "r²SCAN", "starting_structure": "a calculated one from the Alexandria database"}, "ground_state": {"method": "r²SCAN", "program": "dft", "energy_above_hull_meV_per_atom": 7, "magnetic_order": "none"}, "notes_on_the_results": {"notes": ["The plasma frequency is 3.98 eV in the ab plane and 3.23 along c, with a root mean square of 3.75. On their own k-mesh, these sums have 0.35 states per eV and atom at the Fermi level.", "The resistivity times λ is 17.8 × 10⁻¹⁶ Ω m² in the ab plane and 25.4 along c, with a harmonic mean of 19.8."]}, "run_times": {"this_property": ["r²SCAN single point with band energies (11 atoms, 270 k-points, bands at 56 k-points): 33 s on 4 vCPUs (AMD EPYC).", "r²SCAN single point with band energies, 2 runs (11 atoms, 270 k-points): 16 s (bands at 108 k-points) and 34 s (bands at 320 k-points) on 16 vCPUs (AMD EPYC).", "BoltzTraP2, band interpolation and Boltzmann transport, 2 runs (11 atoms, 5 bands): 5 s (108 irreducible k-points) and 6 s (56 irreducible k-points) on 4 vCPUs (Intel Xeon).", "Together these used 16 vCPU-minutes."]}}